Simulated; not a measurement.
{"formula": "Na3CeY2Se6", "space_group": "C2/m", "property": "refractive index and optical absorption", "method": {"name": "r²SCAN+rVV10 by independent particles, moved to HSE06's gap, without excitons, local fields, phonons or spin–orbit coupling", "program": "dft", "known_error": "We have no test on magnets, and in our tests on 54 other crystals with direct gaps over 1.2 eV, it missed the refractive index measured below the gap by 3% on average."}, "notes": ["Spin–orbit coupling, which is left out, splits a partly filled f shell, and may change the gap and this spectrum markedly.", "The onsets share the error of HSE06's gap. We have no test on such magnets, and in our tests on 44 magnetic insulators of 3d metals HSE06 missed the measured gap by 0.7 eV on average.", "Coordinates of k are in the reciprocal axes of the conventional cell.", "The remaining notes are on the crystal's structure and ground state.", "r²SCAN leaves the 4f electron of trivalent Ce at the Fermi level, which can make an insulator a metal. A partly filled 4f shell has several states in r²SCAN, and a calculation can end in one that is up to 0.1 eV per atom above the lowest.", "r²SCAN+rVV10 can choose the wrong magnetic order, or give one to a crystal that really has none."], "caution": "Some of these results are doubtful; see the notes after them.", "values": {"refractive_index_at_long_wavelengths": 2.15, "electronic_permittivity": 4.6, "refractive_index_at_589_nm": 2.21, "refractive_index_at_589_nm_by_polarisation": {"perpendicular to the ab plane": 2.14, "along a": 2.25, "along b": 2.25}, "birefringence_at_long_wavelengths": 0.096, "birefringence_at_589_nm": 0.112, "abbe_number": 23, "onset_of_direct_absorption_at_1_per_μm_eV": 3.17, "onset_above_band_gap_eV": 0.43, "onset_of_direct_absorption_at_10_per_μm_eV": 5.23, "direct_absorption_at_589_nm_per_μm": 0, "efficiency_of_an_ideal_solar_cell_0.5_μm_thick_by_direct_absorption_percent": 1.8}, "structure": {"cell": {"a": 7.232, "b": 12.529, "c": 7.274, "beta": 109.39}, "sites": [["Na", "2a", 0, 0, 0], ["Na", "4g", 0, 0.3347, 0], ["Ce", "2d", 0, 0.5, 0.5], ["Y", "4h", 0, 0.1669, 0.5], ["Se", "4i", 0.2361, 0, 0.7358], ["Se", "8j", 0.2498, 0.3288, 0.7353]], "relaxed_in": "r²SCAN+rVV10", "starting_structure": "a calculated one from the Alexandria database"}, "ground_state": {"method": "r²SCAN+rVV10", "program": "dft", "energy_above_hull_meV_per_atom": 4, "magnetic_order": "ferromagnetic", "kind_of_order_is_decided_in_this_method": false}, "notes_on_the_results": {"notes": ["Every transition is moved up by 2.16 eV, which makes the least direct gap 3.00 eV, as in HSE06. The band gap in HSE06 is 2.74 eV, and without a phonon or the flip of a spin nothing is absorbed between the two.", "The transition across r²SCAN+rVV10's least direct gap, at the zone-boundary point k = (0, 1, 0), is weak: its Kane energy 2|p|²/m is 0.02 eV, as a mean over polarisations. The first transition at that point whose mean Kane energy is 1 eV or more lies 2.27 eV higher.", "Some polarisation reaches 1 per μm at 3.14 eV, but from 3.31 to 4.87 eV none does, and only at 4.98 eV do they all. The first polarisation lies along b and the last nearly perpendicular to the ab plane, 90° apart. In between, the strongest absorption falls back to 0.22 per μm, at 4.48 eV.", "Up to 10 eV, the mean ε₂, smoothed by 0.1 eV, has peaks of 0.14 at 3.2 eV, 9.2 at 5.8 eV and 9.4 at 8.2 eV.", "Sunlight (AM1.5G) offers 3.6 mA/cm² above the band gap of 2.74 eV, of which a film 500 nm thick on a mirror, with no reflection at its front, absorbs 0.8 by direct transitions. With only the radiative loss of a perfect absorber with that gap, a film's efficiency would be 1.8%. That is as uncertain as the absorption near the edge.", "The shift exceeds the gap that it corrects, so the strength of the absorption near the edge is uncertain. Where that absorption is strong, the index is uncertain too, even at long wavelengths. In a magnet one shift for all transitions is crude, and those within an ion's own shell, which colour many such crystals, are missing. r²SCAN+rVV10 misplaces the f levels of Ce, so the transitions from or to them are unreliable.", "A weaker band lies below the main absorption, and the onset at 1 per μm may be either's.", "The remaining notes are on the crystal's structure and ground state.", "The magnetic order is undecided, since the lowest states are too close to rank with confidence. The spins lie 7.2 Å or more apart and hardly couple, so they would be paramagnetic at all but the lowest temperatures.", "Beside the open 4f shell of trivalent Ce, the gap in r²SCAN+rVV10 usually opens at the 4f levels, and one of this size was typically a third of HSE06's in our tests."]}, "run_times": {"this_property": ["HSE06 single point with band energies (12 atoms, 3×3×3 k-mesh, bands at 8 k-points, spin-polarised): 2.3 min on 16 vCPUs (AMD EPYC).", "r²SCAN+rVV10 single point with independent-particle optics, 2 runs (12 atoms, 120 k-points, spin-polarised): 1.7 min (1 k-point for the optics, 41 empty bands) and 13 min (79 empty bands, k·p interpolation between the k-points) on 16 vCPUs (Intel Xeon).", "Together these used 4.7 vCPU-hours."]}}